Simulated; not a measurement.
{"series": "Ions by the loss of OtBu from Si(OtBu)X3, in the gas", "what_changes": "the ligand X", "about": "These values are gathered from the members' own records, and the series may have further members that aren't given here. A pair of members is compared in the methods that have both. The methods disagree on it if two put it in opposite orders, each by more than any stated margin, and it's otherwise too close to tell if one is within that margin. Signs are counted likewise. A percentage is null where the mean size is within the margin. Agreement between methods doesn't show that they're right.", "quantities": [{"quantity": "the threshold at 0 K of dissociative attachment, with the electron on what is lost, in eV", "methods_and_checks": ["A threshold is the least energy that an electron has to bring for the parts at rest, with no barrier or resonance calculated, and a negative one means that the step gives out energy. Single points in PySCF, in a triple-zeta basis with diffuse functions (quadruple zeta for CCSD(T)), on ωB97X-D3(BJ) structures, with a shared spin–orbit shift and, unless the value is vertical, zero-point energy. A member may never have been made. Each ion has the lowest form that any start reached. Other isomers weren't searched for, and may lie lower. Thresholds of attachment aren't checked against measurements."], "members": [{"member": "e⁻ + SiH3(OtBu) → SiH3 + OtBu⁻ (X = H)", "ωB97M-V": 2.98, "PBE0-D3(BJ)": 2.81, "r²SCAN-D4": 2.69, "B2GP-PLYP-D3(BJ)": 2.94, "CCSD(T)": 2.91}, {"member": "e⁻ + SiMe3(OtBu) → SiMe3 + OtBu⁻ (X = Me)", "ωB97M-V": 3.35, "PBE0-D3(BJ)": 3.11, "r²SCAN-D4": 3.02, "B2GP-PLYP-D3(BJ)": 3.26, "CCSD(T)": 3.27}, {"member": "e⁻ + SiF3(OtBu) → SiF3 + OtBu⁻ (X = F)", "ωB97M-V": 3.77, "PBE0-D3(BJ)": 3.57, "r²SCAN-D4": 3.48, "B2GP-PLYP-D3(BJ)": 3.69, "CCSD(T)": 3.72}, {"member": "e⁻ + SiCl3(OtBu) → SiCl3 + OtBu⁻ (X = Cl)", "ωB97M-V": 3.36, "PBE0-D3(BJ)": 3.15, "r²SCAN-D4": 3.04, "B2GP-PLYP-D3(BJ)": 3.3, "CCSD(T)": 3.33}, {"member": "e⁻ + Si(OMe)3(OtBu) → Si(OMe)3 + OtBu⁻ (X = OMe, methoxo)", "ωB97M-V": 3.71, "PBE0-D3(BJ)": 3.47, "r²SCAN-D4": 3.36, "B2GP-PLYP-D3(BJ)": 3.61}], "agreement": {"margin": 0.05, "all methods": {"on_each_member's_sign": {"agree": 5, "disagree": 0}, "on_each_pair's_order": {"agree": 9, "disagree": 0, "too_close_to_tell": 1}}, "PBE0-D3(BJ) against ωB97M-V": {"on_each_member's_sign": {"agree": 5, "disagree": 0}, "on_each_pair's_order": {"agree": 9, "disagree": 0, "too_close_to_tell": 1}, "mean_difference": -0.212, "mean_absolute_difference_as_percent_of_the_mean_size": 6.2, "mean_absolute_difference_in_changes_between_members_as_percent_of_their_mean_size": 9.3}, "r²SCAN-D4 against ωB97M-V": {"on_each_member's_sign": {"agree": 5, "disagree": 0}, "on_each_pair's_order": {"agree": 9, "disagree": 0, "too_close_to_tell": 1}, "mean_difference": -0.316, "mean_absolute_difference_as_percent_of_the_mean_size": 9.2, "mean_absolute_difference_in_changes_between_members_as_percent_of_their_mean_size": 8.2}, "B2GP-PLYP-D3(BJ) against ωB97M-V": {"on_each_member's_sign": {"agree": 5, "disagree": 0}, "on_each_pair's_order": {"agree": 9, "disagree": 0, "too_close_to_tell": 1}, "mean_difference": -0.074, "mean_absolute_difference_as_percent_of_the_mean_size": 2.2, "mean_absolute_difference_in_changes_between_members_as_percent_of_their_mean_size": 7.7}, "CCSD(T) against ωB97M-V": {"on_each_member's_sign": {"agree": 4, "disagree": 0}, "on_each_pair's_order": {"agree": 5, "disagree": 0, "too_close_to_tell": 1}, "mean_difference": -0.0575, "mean_absolute_difference_as_percent_of_the_mean_size": 1.7, "mean_absolute_difference_in_changes_between_members_as_percent_of_their_mean_size": 7.1}}}, {"quantity": "the threshold at 0 K of dissociative ionisation, in eV", "methods_and_checks": ["A threshold is the least energy that an electron has to bring for the parts at rest, with no barrier or resonance calculated, and a negative one means that the step gives out energy. Single points in PySCF, in a triple-zeta basis with diffuse functions (quadruple zeta for CCSD(T)), on ωB97X-D3(BJ) structures, with a shared spin–orbit shift and, unless the value is vertical, zero-point energy. A member may never have been made. Each ion has the lowest form that any start reached. Other isomers weren't searched for, and may lie lower. The check that follows covers only the members that are marked as within it. On 16 measured thresholds of dissociative ionisation (of halomethanes, three hydrides and three carbonyls), ωB97M-V is off by a mean of 0.25 eV (2.1%), which passes the limit of 3% that was set beforehand, as do its trends."], "members": [{"member": "e⁻ + SiH3(OtBu) → SiH3⁺ + OtBu + 2 e⁻ (X = H)", "ωB97M-V": 12.73, "PBE0-D3(BJ)": 12.69, "r²SCAN-D4": 12.74, "B2GP-PLYP-D3(BJ)": 12.78, "CCSD(T)": 12.89}, {"member": "e⁻ + SiMe3(OtBu) → SiMe3⁺ + OtBu + 2 e⁻ (X = Me)", "ωB97M-V": 11.18, "PBE0-D3(BJ)": 11.01, "r²SCAN-D4": 11.02, "B2GP-PLYP-D3(BJ)": 11.25, "CCSD(T)": 11.41}, {"member": "e⁻ + SiF3(OtBu) → SiF3⁺ + OtBu + 2 e⁻ (X = F)", "ωB97M-V": 14.55, "PBE0-D3(BJ)": 14.47, "r²SCAN-D4": 14.44, "B2GP-PLYP-D3(BJ)": 14.63, "CCSD(T)": 14.69}, {"member": "e⁻ + SiCl3(OtBu) → SiCl3⁺ + OtBu + 2 e⁻ (X = Cl)", "ωB97M-V": 12.89, "PBE0-D3(BJ)": 12.77, "r²SCAN-D4": 12.72, "B2GP-PLYP-D3(BJ)": 12.96, "CCSD(T)": 13.04}, {"member": "e⁻ + Si(OMe)3(OtBu) → Si(OMe)3⁺ + OtBu + 2 e⁻ (X = OMe, methoxo)", "ωB97M-V": 11.44, "PBE0-D3(BJ)": 11.31, "r²SCAN-D4": 11.29, "B2GP-PLYP-D3(BJ)": 11.42}], "agreement": {"margin": 0.05, "all methods": {"on_each_member's_sign": {"agree": 5, "disagree": 0}, "on_each_pair's_order": {"agree": 9, "disagree": 0, "too_close_to_tell": 1}}, "PBE0-D3(BJ) against ωB97M-V": {"on_each_member's_sign": {"agree": 5, "disagree": 0}, "on_each_pair's_order": {"agree": 10, "disagree": 0}, "mean_difference": -0.108, "mean_absolute_difference_as_percent_of_the_mean_size": 0.9, "mean_absolute_difference_in_changes_between_members_as_percent_of_their_mean_size": 3.8}, "r²SCAN-D4 against ωB97M-V": {"on_each_member's_sign": {"agree": 5, "disagree": 0}, "on_each_pair's_order": {"agree": 9, "disagree": 0, "too_close_to_tell": 1}, "mean_difference": -0.116, "mean_absolute_difference_as_percent_of_the_mean_size": 1.0, "mean_absolute_difference_in_changes_between_members_as_percent_of_their_mean_size": 5.0}, "B2GP-PLYP-D3(BJ) against ωB97M-V": {"on_each_member's_sign": {"agree": 5, "disagree": 0}, "on_each_pair's_order": {"agree": 10, "disagree": 0}, "mean_difference": 0.05, "mean_absolute_difference_as_percent_of_the_mean_size": 0.5, "mean_absolute_difference_in_changes_between_members_as_percent_of_their_mean_size": 2.7}, "CCSD(T) against ωB97M-V": {"on_each_member's_sign": {"agree": 4, "disagree": 0}, "on_each_pair's_order": {"agree": 6, "disagree": 0}, "mean_difference": 0.17, "mean_absolute_difference_as_percent_of_the_mean_size": 1.3, "mean_absolute_difference_in_changes_between_members_as_percent_of_their_mean_size": 2.7}}}, {"quantity": "the threshold at 0 K of dissociative attachment, with the electron on what remains, in eV", "methods_and_checks": ["A threshold is the least energy that an electron has to bring for the parts at rest, with no barrier or resonance calculated, and a negative one means that the step gives out energy. Single points in PySCF, in a triple-zeta basis with diffuse functions (quadruple zeta for CCSD(T)), on ωB97X-D3(BJ) structures, with a shared spin–orbit shift and, unless the value is vertical, zero-point energy. A member may never have been made. Each ion has the lowest form that any start reached. Other isomers weren't searched for, and may lie lower. Thresholds of attachment aren't checked against measurements."], "members": [{"member": "e⁻ + SiH3(OtBu) → SiH3⁻ + OtBu (X = H)", "ωB97M-V": 3.31, "PBE0-D3(BJ)": 3.15, "r²SCAN-D4": 3.13, "B2GP-PLYP-D3(BJ)": 3.52, "CCSD(T)": 3.42}, {"member": "e⁻ + SiMe3(OtBu) → SiMe3⁻ + OtBu (X = Me)", "ωB97M-V": 4.21, "PBE0-D3(BJ)": 4.06, "r²SCAN-D4": 4.05, "B2GP-PLYP-D3(BJ)": 4.31, "CCSD(T)": 4.24}, {"member": "e⁻ + SiF3(OtBu) → SiF3⁻ + OtBu (X = F)", "ωB97M-V": 3.0, "PBE0-D3(BJ)": 2.94, "r²SCAN-D4": 3.03, "B2GP-PLYP-D3(BJ)": 3.21, "CCSD(T)": 3.23}, {"member": "e⁻ + SiCl3(OtBu) → SiCl3⁻ + OtBu (X = Cl)", "ωB97M-V": 2.11, "PBE0-D3(BJ)": 2.02, "r²SCAN-D4": 2.06, "B2GP-PLYP-D3(BJ)": 2.28, "CCSD(T)": 2.3}, {"member": "e⁻ + Si(OMe)3(OtBu) → Si(OMe)3⁻ + OtBu (X = OMe, methoxo)", "ωB97M-V": 3.96, "PBE0-D3(BJ)": 3.83, "r²SCAN-D4": 3.85, "B2GP-PLYP-D3(BJ)": 4.15}], "agreement": {"margin": 0.05, "all methods": {"on_each_member's_sign": {"agree": 5, "disagree": 0}, "on_each_pair's_order": {"agree": 10, "disagree": 0}}, "PBE0-D3(BJ) against ωB97M-V": {"on_each_member's_sign": {"agree": 5, "disagree": 0}, "on_each_pair's_order": {"agree": 10, "disagree": 0}, "mean_difference": -0.118, "mean_absolute_difference_as_percent_of_the_mean_size": 3.6, "mean_absolute_difference_in_changes_between_members_as_percent_of_their_mean_size": 5.0}, "r²SCAN-D4 against ωB97M-V": {"on_each_member's_sign": {"agree": 5, "disagree": 0}, "on_each_pair's_order": {"agree": 10, "disagree": 0}, "mean_difference": -0.094, "mean_absolute_difference_as_percent_of_the_mean_size": 3.2, "mean_absolute_difference_in_changes_between_members_as_percent_of_their_mean_size": 10.3}, "B2GP-PLYP-D3(BJ) against ωB97M-V": {"on_each_member's_sign": {"agree": 5, "disagree": 0}, "on_each_pair's_order": {"agree": 10, "disagree": 0}, "mean_difference": 0.176, "mean_absolute_difference_as_percent_of_the_mean_size": 5.3, "mean_absolute_difference_in_changes_between_members_as_percent_of_their_mean_size": 5.0}, "CCSD(T) against ωB97M-V": {"on_each_member's_sign": {"agree": 4, "disagree": 0}, "on_each_pair's_order": {"agree": 6, "disagree": 0}, "mean_difference": 0.14, "mean_absolute_difference_as_percent_of_the_mean_size": 4.4, "mean_absolute_difference_in_changes_between_members_as_percent_of_their_mean_size": 10.3}}}]}